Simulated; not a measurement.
{"series": "A molecule breaks one of a surface atom's bonds (the etchant: HF; the surface: β-Si₃N₄(0001) with 6.0 NH₂ and 6.0 NH per nm²; the site: 1; the bond: to NH₂; the atom's end groups: (NH₂); the atom's bonds to the solid: 3; the reacting element: Sn)", "what_changes": "the proton's relay", "about": "These values are gathered from the members' own records, and the series may have further members that aren't given here. A pair of members is compared in the methods that have both. The methods disagree on it if two put it in opposite orders, each by more than any stated margin, and it's otherwise too close to tell if one is within that margin. Signs are counted likewise. A percentage is null where the mean size is within the margin. Agreement between methods doesn't show that they're right.", "quantities": [{"quantity": "the barrier from the lowest earlier minimum on the surface to the saddle, in eV", "methods_and_checks": ["Plane-wave PAW DFT on slabs in VASP 6.6.1, with no zero-point terms. A learned potential proposed the structures, r²SCAN+rVV10 converged them, and any other method is a single point on those. Where 17 saddles from the same search were set against experiments, mostly for small molecules on silicon and metals, r²SCAN+rVV10's energy from the gas was off by 0.38 eV on average (70% of their mean size), and too low in 16. Against seven measured activation energies of eliminations from silanes, halodisilanes and germanes in the gas, r²SCAN+rVV10 with zero-point terms was off by 0.18 eV on average (8%), and missed our mark on the changes between like reactions (0.28 eV off, or about 100% of their mean size). On those molecules ωB97M-V (7%) and CCSD(T) (5%) met our marks. The highest step of one atom's removal didn't predict the measured activation energies of eight whole etches of Si and SiO₂, and missed our mark. Three of those, all by halogens or their atoms, had a stage for which no path to a stable product was found, and the other five were off by 0.8 eV on average (about 80%). These checks, and any counts of repeated searches, are from calculations in our DFT code, another code. The quickest 26 of 28 steps that were searched afresh in both codes had the same sort of outcome, though in one a search found only a part of the path. Their r²SCAN+rVV10 barriers and other energies differed by a mean 0.018 eV (under 2%), and by at most 0.05 eV but for two reaction energies (0.13 and 0.28 eV), whose searches probably found different products. The other 2 weren't compared. RPBE has no dispersion term, so can put a state that dispersion binds, as it does a large adsorbed molecule, far too high. The methods' agreement is therefore also counted without it. A value “on a cluster” is a hybrid's on the slab, corrected to the named method on a cluster that is cut from it, and so isn't independent of that hybrid's."], "members": [{"member": "H₂O", "note": "Its own record lists a doubt. In its adsorbed complex a proton is shared or has passed to a base.", "r²SCAN+rVV10": 0.4, "CCSD(T) on a cluster": 0.5, "HSE06-D3(BJ)": 0.42, "rev-vdW-DF2": 0.4, "RPBE": 0.38, "ωB97M-V on a cluster": 0.46}, {"member": "none", "note": "Its own record lists a doubt.", "r²SCAN+rVV10": 0.27, "CCSD(T) on a cluster": 0.36, "HSE06-D3(BJ)": 0.35, "rev-vdW-DF2": 0.29, "RPBE": 0.34, "ωB97M-V on a cluster": 0.28}], "agreement": {"margin": 0.03, "all methods but CCSD(T) on a cluster and RPBE and ωB97M-V on a cluster": {"on_each_member's_sign": {"agree": 2, "disagree": 0}, "on_each_pair's_order": {"agree": 1, "disagree": 0}}, "all methods": {"on_each_member's_sign": {"agree": 2, "disagree": 0}, "on_each_pair's_order": {"agree": 1, "disagree": 0}}, "HSE06-D3(BJ) against r²SCAN+rVV10": {"on_each_member's_sign": {"agree": 2, "disagree": 0}, "on_each_pair's_order": {"agree": 1, "disagree": 0}, "mean_difference": 0.05, "mean_absolute_difference_as_percent_of_the_mean_size": 14.9, "mean_absolute_difference_in_changes_between_members_as_percent_of_their_mean_size": 46.2}, "rev-vdW-DF2 against r²SCAN+rVV10": {"on_each_member's_sign": {"agree": 2, "disagree": 0}, "on_each_pair's_order": {"agree": 1, "disagree": 0}, "mean_difference": 0.01, "mean_absolute_difference_as_percent_of_the_mean_size": 3.0, "mean_absolute_difference_in_changes_between_members_as_percent_of_their_mean_size": 15.4}, "CCSD(T) on a cluster against r²SCAN+rVV10": {"on_each_member's_sign": {"agree": 2, "disagree": 0}, "on_each_pair's_order": {"agree": 1, "disagree": 0}, "mean_difference": 0.095, "mean_absolute_difference_as_percent_of_the_mean_size": 28.4, "mean_absolute_difference_in_changes_between_members_as_percent_of_their_mean_size": 7.7}, "RPBE against r²SCAN+rVV10": {"on_each_member's_sign": {"agree": 2, "disagree": 0}, "on_each_pair's_order": {"agree": 1, "disagree": 0}, "mean_difference": 0.025, "mean_absolute_difference_as_percent_of_the_mean_size": 13.4, "mean_absolute_difference_in_changes_between_members_as_percent_of_their_mean_size": 69.2}, "ωB97M-V on a cluster against r²SCAN+rVV10": {"on_each_member's_sign": {"agree": 2, "disagree": 0}, "on_each_pair's_order": {"agree": 1, "disagree": 0}, "mean_difference": 0.035, "mean_absolute_difference_as_percent_of_the_mean_size": 10.4, "mean_absolute_difference_in_changes_between_members_as_percent_of_their_mean_size": 38.5}}}, {"quantity": "the largest rise on the whole way from the reactants to the products, any desorption included, in eV", "methods_and_checks": ["Plane-wave PAW DFT on slabs in VASP 6.6.1, with no zero-point terms. A learned potential proposed the structures, r²SCAN+rVV10 converged them, and any other method is a single point on those. Where 17 saddles from the same search were set against experiments, mostly for small molecules on silicon and metals, r²SCAN+rVV10's energy from the gas was off by 0.38 eV on average (70% of their mean size), and too low in 16. Against seven measured activation energies of eliminations from silanes, halodisilanes and germanes in the gas, r²SCAN+rVV10 with zero-point terms was off by 0.18 eV on average (8%), and missed our mark on the changes between like reactions (0.28 eV off, or about 100% of their mean size). On those molecules ωB97M-V (7%) and CCSD(T) (5%) met our marks. The highest step of one atom's removal didn't predict the measured activation energies of eight whole etches of Si and SiO₂, and missed our mark. Three of those, all by halogens or their atoms, had a stage for which no path to a stable product was found, and the other five were off by 0.8 eV on average (about 80%). These checks, and any counts of repeated searches, are from calculations in our DFT code, another code. The quickest 26 of 28 steps that were searched afresh in both codes had the same sort of outcome, though in one a search found only a part of the path. Their r²SCAN+rVV10 barriers and other energies differed by a mean 0.018 eV (under 2%), and by at most 0.05 eV but for two reaction energies (0.13 and 0.28 eV), whose searches probably found different products. The other 2 weren't compared. RPBE has no dispersion term, so can put a state that dispersion binds, as it does a large adsorbed molecule, far too high. The methods' agreement is therefore also counted without it. A value “on a cluster” is a hybrid's on the slab, corrected to the named method on a cluster that is cut from it, and so isn't independent of that hybrid's."], "members": [{"member": "H₂O", "note": "Its own record lists a doubt. In its adsorbed complex a proton is shared or has passed to a base. It includes the relay's own desorption.", "r²SCAN+rVV10": 1.1, "CCSD(T) on a cluster": 0.88, "HSE06-D3(BJ)": 0.93, "rev-vdW-DF2": 0.91, "RPBE": 0.38, "ωB97M-V on a cluster": 0.93}, {"member": "none", "note": "Its own record lists a doubt.", "r²SCAN+rVV10": 0.27, "CCSD(T) on a cluster": 0.36, "HSE06-D3(BJ)": 0.35, "rev-vdW-DF2": 0.29, "RPBE": 0.34, "ωB97M-V on a cluster": 0.28}], "agreement": {"margin": 0.03, "all methods but CCSD(T) on a cluster and RPBE and ωB97M-V on a cluster": {"on_each_member's_sign": {"agree": 2, "disagree": 0}, "on_each_pair's_order": {"agree": 1, "disagree": 0}}, "all methods": {"on_each_member's_sign": {"agree": 2, "disagree": 0}, "on_each_pair's_order": {"agree": 1, "disagree": 0}}, "HSE06-D3(BJ) against r²SCAN+rVV10": {"on_each_member's_sign": {"agree": 2, "disagree": 0}, "on_each_pair's_order": {"agree": 1, "disagree": 0}, "mean_difference": -0.045, "mean_absolute_difference_as_percent_of_the_mean_size": 18.2, "mean_absolute_difference_in_changes_between_members_as_percent_of_their_mean_size": 30.1}, "rev-vdW-DF2 against r²SCAN+rVV10": {"on_each_member's_sign": {"agree": 2, "disagree": 0}, "on_each_pair's_order": {"agree": 1, "disagree": 0}, "mean_difference": -0.085, "mean_absolute_difference_as_percent_of_the_mean_size": 15.3, "mean_absolute_difference_in_changes_between_members_as_percent_of_their_mean_size": 25.3}, "CCSD(T) on a cluster against r²SCAN+rVV10": {"on_each_member's_sign": {"agree": 2, "disagree": 0}, "on_each_pair's_order": {"agree": 1, "disagree": 0}, "mean_difference": -0.065, "mean_absolute_difference_as_percent_of_the_mean_size": 22.6, "mean_absolute_difference_in_changes_between_members_as_percent_of_their_mean_size": 37.3}, "RPBE against r²SCAN+rVV10": {"on_each_member's_sign": {"agree": 2, "disagree": 0}, "on_each_pair's_order": {"agree": 1, "disagree": 0}, "mean_difference": -0.325, "mean_absolute_difference_as_percent_of_the_mean_size": 57.7, "mean_absolute_difference_in_changes_between_members_as_percent_of_their_mean_size": 95.2}, "ωB97M-V on a cluster against r²SCAN+rVV10": {"on_each_member's_sign": {"agree": 2, "disagree": 0}, "on_each_pair's_order": {"agree": 1, "disagree": 0}, "mean_difference": -0.08, "mean_absolute_difference_as_percent_of_the_mean_size": 13.1, "mean_absolute_difference_in_changes_between_members_as_percent_of_their_mean_size": 21.7}}}, {"quantity": "the saddle's energy from the gas, in eV", "methods_and_checks": ["Plane-wave PAW DFT on slabs in VASP 6.6.1, with no zero-point terms. A learned potential proposed the structures, r²SCAN+rVV10 converged them, and any other method is a single point on those. Where 17 saddles from the same search were set against experiments, mostly for small molecules on silicon and metals, r²SCAN+rVV10's energy from the gas was off by 0.38 eV on average (70% of their mean size), and too low in 16. Against seven measured activation energies of eliminations from silanes, halodisilanes and germanes in the gas, r²SCAN+rVV10 with zero-point terms was off by 0.18 eV on average (8%), and missed our mark on the changes between like reactions (0.28 eV off, or about 100% of their mean size). On those molecules ωB97M-V (7%) and CCSD(T) (5%) met our marks. The highest step of one atom's removal didn't predict the measured activation energies of eight whole etches of Si and SiO₂, and missed our mark. Three of those, all by halogens or their atoms, had a stage for which no path to a stable product was found, and the other five were off by 0.8 eV on average (about 80%). These checks, and any counts of repeated searches, are from calculations in our DFT code, another code. The quickest 26 of 28 steps that were searched afresh in both codes had the same sort of outcome, though in one a search found only a part of the path. Their r²SCAN+rVV10 barriers and other energies differed by a mean 0.018 eV (under 2%), and by at most 0.05 eV but for two reaction energies (0.13 and 0.28 eV), whose searches probably found different products. The other 2 weren't compared. RPBE has no dispersion term, so can put a state that dispersion binds, as it does a large adsorbed molecule, far too high. The methods' agreement is therefore also counted without it. A value “on a cluster” is a hybrid's on the slab, corrected to the named method on a cluster that is cut from it, and so isn't independent of that hybrid's."], "members": [{"member": "H₂O", "note": "Its own record lists a doubt. In its adsorbed complex a proton is shared or has passed to a base.", "r²SCAN+rVV10": -1.15, "CCSD(T) on a cluster": -0.63, "HSE06-D3(BJ)": -0.95, "rev-vdW-DF2": -1.06, "RPBE": -0.34, "ωB97M-V on a cluster": -0.77}, {"member": "none", "note": "Its own record lists a doubt.", "r²SCAN+rVV10": -0.63, "CCSD(T) on a cluster": -0.34, "HSE06-D3(BJ)": -0.49, "rev-vdW-DF2": -0.56, "RPBE": -0.23, "ωB97M-V on a cluster": -0.47}], "agreement": {"margin": 0.03, "all methods but CCSD(T) on a cluster and RPBE and ωB97M-V on a cluster": {"on_each_member's_sign": {"agree": 2, "disagree": 0}, "on_each_pair's_order": {"agree": 1, "disagree": 0}}, "all methods": {"on_each_member's_sign": {"agree": 2, "disagree": 0}, "on_each_pair's_order": {"agree": 1, "disagree": 0}}, "HSE06-D3(BJ) against r²SCAN+rVV10": {"on_each_member's_sign": {"agree": 2, "disagree": 0}, "on_each_pair's_order": {"agree": 1, "disagree": 0}, "mean_difference": 0.17, "mean_absolute_difference_as_percent_of_the_mean_size": 19.1, "mean_absolute_difference_in_changes_between_members_as_percent_of_their_mean_size": 11.5}, "rev-vdW-DF2 against r²SCAN+rVV10": {"on_each_member's_sign": {"agree": 2, "disagree": 0}, "on_each_pair's_order": {"agree": 1, "disagree": 0}, "mean_difference": 0.08, "mean_absolute_difference_as_percent_of_the_mean_size": 9.0, "mean_absolute_difference_in_changes_between_members_as_percent_of_their_mean_size": 3.8}, "CCSD(T) on a cluster against r²SCAN+rVV10": {"on_each_member's_sign": {"agree": 2, "disagree": 0}, "on_each_pair's_order": {"agree": 1, "disagree": 0}, "mean_difference": 0.405, "mean_absolute_difference_as_percent_of_the_mean_size": 45.5, "mean_absolute_difference_in_changes_between_members_as_percent_of_their_mean_size": 44.2}, "RPBE against r²SCAN+rVV10": {"on_each_member's_sign": {"agree": 2, "disagree": 0}, "on_each_pair's_order": {"agree": 1, "disagree": 0}, "mean_difference": 0.605, "mean_absolute_difference_as_percent_of_the_mean_size": 68.0, "mean_absolute_difference_in_changes_between_members_as_percent_of_their_mean_size": 78.8}, "ωB97M-V on a cluster against r²SCAN+rVV10": {"on_each_member's_sign": {"agree": 2, "disagree": 0}, "on_each_pair's_order": {"agree": 1, "disagree": 0}, "mean_difference": 0.27, "mean_absolute_difference_as_percent_of_the_mean_size": 30.3, "mean_absolute_difference_in_changes_between_members_as_percent_of_their_mean_size": 42.3}}}, {"quantity": "the adsorption energy, in eV", "methods_and_checks": ["Plane-wave PAW DFT on slabs in VASP 6.6.1, with no zero-point terms. A learned potential proposed the structures, r²SCAN+rVV10 converged them, and any other method is a single point on those. Where 17 saddles from the same search were set against experiments, mostly for small molecules on silicon and metals, r²SCAN+rVV10's energy from the gas was off by 0.38 eV on average (70% of their mean size), and too low in 16. Against seven measured activation energies of eliminations from silanes, halodisilanes and germanes in the gas, r²SCAN+rVV10 with zero-point terms was off by 0.18 eV on average (8%), and missed our mark on the changes between like reactions (0.28 eV off, or about 100% of their mean size). On those molecules ωB97M-V (7%) and CCSD(T) (5%) met our marks. The highest step of one atom's removal didn't predict the measured activation energies of eight whole etches of Si and SiO₂, and missed our mark. Three of those, all by halogens or their atoms, had a stage for which no path to a stable product was found, and the other five were off by 0.8 eV on average (about 80%). These checks, and any counts of repeated searches, are from calculations in our DFT code, another code. The quickest 26 of 28 steps that were searched afresh in both codes had the same sort of outcome, though in one a search found only a part of the path. Their r²SCAN+rVV10 barriers and other energies differed by a mean 0.018 eV (under 2%), and by at most 0.05 eV but for two reaction energies (0.13 and 0.28 eV), whose searches probably found different products. The other 2 weren't compared. RPBE has no dispersion term, so can put a state that dispersion binds, as it does a large adsorbed molecule, far too high. The methods' agreement is therefore also counted without it. A value “on a cluster” is a hybrid's on the slab, corrected to the named method on a cluster that is cut from it, and so isn't independent of that hybrid's."], "members": [{"member": "H₂O", "note": "Its own record lists a doubt. In its adsorbed complex a proton is shared or has passed to a base.", "r²SCAN+rVV10": -1.54, "CCSD(T) on a cluster": -1.13, "HSE06-D3(BJ)": -1.37, "rev-vdW-DF2": -1.45, "RPBE": -0.72, "ωB97M-V on a cluster": -1.23}, {"member": "none", "note": "Its own record lists a doubt.", "r²SCAN+rVV10": -0.9, "CCSD(T) on a cluster": -0.71, "HSE06-D3(BJ)": -0.84, "rev-vdW-DF2": -0.85, "RPBE": -0.57, "ωB97M-V on a cluster": -0.76}], "agreement": {"margin": 0.03, "all methods but CCSD(T) on a cluster and RPBE and ωB97M-V on a cluster": {"on_each_member's_sign": {"agree": 2, "disagree": 0}, "on_each_pair's_order": {"agree": 1, "disagree": 0}}, "all methods": {"on_each_member's_sign": {"agree": 2, "disagree": 0}, "on_each_pair's_order": {"agree": 1, "disagree": 0}}, "HSE06-D3(BJ) against r²SCAN+rVV10": {"on_each_member's_sign": {"agree": 2, "disagree": 0}, "on_each_pair's_order": {"agree": 1, "disagree": 0}, "mean_difference": 0.115, "mean_absolute_difference_as_percent_of_the_mean_size": 9.4, "mean_absolute_difference_in_changes_between_members_as_percent_of_their_mean_size": 17.2}, "rev-vdW-DF2 against r²SCAN+rVV10": {"on_each_member's_sign": {"agree": 2, "disagree": 0}, "on_each_pair's_order": {"agree": 1, "disagree": 0}, "mean_difference": 0.07, "mean_absolute_difference_as_percent_of_the_mean_size": 5.7, "mean_absolute_difference_in_changes_between_members_as_percent_of_their_mean_size": 6.3}, "CCSD(T) on a cluster against r²SCAN+rVV10": {"on_each_member's_sign": {"agree": 2, "disagree": 0}, "on_each_pair's_order": {"agree": 1, "disagree": 0}, "mean_difference": 0.3, "mean_absolute_difference_as_percent_of_the_mean_size": 24.6, "mean_absolute_difference_in_changes_between_members_as_percent_of_their_mean_size": 34.4}, "RPBE against r²SCAN+rVV10": {"on_each_member's_sign": {"agree": 2, "disagree": 0}, "on_each_pair's_order": {"agree": 1, "disagree": 0}, "mean_difference": 0.575, "mean_absolute_difference_as_percent_of_the_mean_size": 47.1, "mean_absolute_difference_in_changes_between_members_as_percent_of_their_mean_size": 76.6}, "ωB97M-V on a cluster against r²SCAN+rVV10": {"on_each_member's_sign": {"agree": 2, "disagree": 0}, "on_each_pair's_order": {"agree": 1, "disagree": 0}, "mean_difference": 0.225, "mean_absolute_difference_as_percent_of_the_mean_size": 18.4, "mean_absolute_difference_in_changes_between_members_as_percent_of_their_mean_size": 26.6}}}, {"quantity": "the reaction energy, in eV", "methods_and_checks": ["Plane-wave PAW DFT on slabs in VASP 6.6.1, with no zero-point terms. A learned potential proposed the structures, r²SCAN+rVV10 converged them, and any other method is a single point on those. Where 17 saddles from the same search were set against experiments, mostly for small molecules on silicon and metals, r²SCAN+rVV10's energy from the gas was off by 0.38 eV on average (70% of their mean size), and too low in 16. Against seven measured activation energies of eliminations from silanes, halodisilanes and germanes in the gas, r²SCAN+rVV10 with zero-point terms was off by 0.18 eV on average (8%), and missed our mark on the changes between like reactions (0.28 eV off, or about 100% of their mean size). On those molecules ωB97M-V (7%) and CCSD(T) (5%) met our marks. The highest step of one atom's removal didn't predict the measured activation energies of eight whole etches of Si and SiO₂, and missed our mark. Three of those, all by halogens or their atoms, had a stage for which no path to a stable product was found, and the other five were off by 0.8 eV on average (about 80%). These checks, and any counts of repeated searches, are from calculations in our DFT code, another code. The quickest 26 of 28 steps that were searched afresh in both codes had the same sort of outcome, though in one a search found only a part of the path. Their r²SCAN+rVV10 barriers and other energies differed by a mean 0.018 eV (under 2%), and by at most 0.05 eV but for two reaction energies (0.13 and 0.28 eV), whose searches probably found different products. The other 2 weren't compared. RPBE has no dispersion term, so can put a state that dispersion binds, as it does a large adsorbed molecule, far too high. The methods' agreement is therefore also counted without it. A value “on a cluster” is a hybrid's on the slab, corrected to the named method on a cluster that is cut from it, and so isn't independent of that hybrid's. A relay comes back unchanged, so it can't change this energy. Any differences here only show which forms of the surface and the product each case's search found."], "members": [{"member": "H₂O", "note": "Its own record lists a doubt. In its adsorbed complex a proton is shared or has passed to a base.", "r²SCAN+rVV10": -0.67, "CCSD(T) on a cluster": -0.53, "HSE06-D3(BJ)": -0.56, "rev-vdW-DF2": -0.63, "RPBE": -0.83, "ωB97M-V on a cluster": -0.59}, {"member": "none", "note": "Its own record lists a doubt.", "r²SCAN+rVV10": -0.67, "CCSD(T) on a cluster": -0.53, "HSE06-D3(BJ)": -0.56, "rev-vdW-DF2": -0.62, "RPBE": -0.82, "ωB97M-V on a cluster": -0.59}], "agreement": {"margin": 0.03, "all methods but CCSD(T) on a cluster and RPBE and ωB97M-V on a cluster": {"on_each_member's_sign": {"agree": 2, "disagree": 0}, "on_each_pair's_order": {"agree": 0, "disagree": 0, "too_close_to_tell": 1}}, "all methods": {"on_each_member's_sign": {"agree": 2, "disagree": 0}, "on_each_pair's_order": {"agree": 0, "disagree": 0, "too_close_to_tell": 1}}, "HSE06-D3(BJ) against r²SCAN+rVV10": {"on_each_member's_sign": {"agree": 2, "disagree": 0}, "on_each_pair's_order": {"agree": 0, "disagree": 0, "too_close_to_tell": 1}, "mean_difference": 0.11, "mean_absolute_difference_as_percent_of_the_mean_size": 16.4, "mean_absolute_difference_in_changes_between_members_as_percent_of_their_mean_size": null}, "rev-vdW-DF2 against r²SCAN+rVV10": {"on_each_member's_sign": {"agree": 2, "disagree": 0}, "on_each_pair's_order": {"agree": 0, "disagree": 0, "too_close_to_tell": 1}, "mean_difference": 0.045, "mean_absolute_difference_as_percent_of_the_mean_size": 6.7, "mean_absolute_difference_in_changes_between_members_as_percent_of_their_mean_size": null}, "CCSD(T) on a cluster against r²SCAN+rVV10": {"on_each_member's_sign": {"agree": 2, "disagree": 0}, "on_each_pair's_order": {"agree": 0, "disagree": 0, "too_close_to_tell": 1}, "mean_difference": 0.14, "mean_absolute_difference_as_percent_of_the_mean_size": 20.9, "mean_absolute_difference_in_changes_between_members_as_percent_of_their_mean_size": null}, "RPBE against r²SCAN+rVV10": {"on_each_member's_sign": {"agree": 2, "disagree": 0}, "on_each_pair's_order": {"agree": 0, "disagree": 0, "too_close_to_tell": 1}, "mean_difference": -0.155, "mean_absolute_difference_as_percent_of_the_mean_size": 23.1, "mean_absolute_difference_in_changes_between_members_as_percent_of_their_mean_size": null}, "ωB97M-V on a cluster against r²SCAN+rVV10": {"on_each_member's_sign": {"agree": 2, "disagree": 0}, "on_each_pair's_order": {"agree": 0, "disagree": 0, "too_close_to_tell": 1}, "mean_difference": 0.08, "mean_absolute_difference_as_percent_of_the_mean_size": 11.9, "mean_absolute_difference_in_changes_between_members_as_percent_of_their_mean_size": null}}}]}